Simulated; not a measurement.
{"material": "ScPd on AlN(0001)", "family": "contacts to nitride semiconductors", "design": {"semiconductor": "AlN", "face": "(0001)", "contact": "ScPd"}, "name": "ScPd on AlN(0001)", "semiconductor": "AlN", "semiconductor_face": "(0001)", "contact": "ScPd", "contact_structure": "relaxed from COD 1523179", "contact_space_group": "Pm-3m", "spin": "none, so any magnetic order is left out", "terminating_element": null, "segregated_element": null, "method": "Periodic cells of alternating semiconductor and contact, each with two interfaces and its own orientation of the contact, which takes the strain. The learned potential PET-MAD chose each cell's endings and arrangement. Our DFT code then relaxed all but the semiconductor's middle in r²SCAN (PAW, 480 eV). A barrier joins r²SCAN's Fermi level to the bulk's HSE06 band edges through the electrostatic potential in that middle, with spin–orbit coupling in the valence edge. It is the named face's, and the interface energy is the mean of that face's and the opposite one's. The interface energy is against the bulk semiconductor and the strained contact, whose strain energy is the learned potential's, at the chemical potentials given, which are in the middle of any range that is left free, and against the pure element for any added atoms. That with no reservoir has each cell at the potentials that favour it least, of those that the two crystals allow. A relaxation has settled once its forces are under 0.12 eV/Å and the next step promises under 0.03 eV, or once they are under 0.35 eV/Å and two steps have gained under 0.03 eV.", "check_against_measurements": {"summary": "This method failed its comparison with measurements on such contacts. Against published electron barriers of 13 contacts on GaN and AlN, it was 1.16 eV off (root mean square), though studies of n-type and p-type layers differ by more than that among themselves. Within one study, the difference between two contacts was 1.00 eV off, which is worse than the 0.42 eV of predicting none. AlGaN₂, BN, most compounds and interface energies are unchecked. That comparison came before the search was made to favour stoichiometric faces, and a rerun of most of its cases was still worse than predicting none. The calculated gaps of GaN and AlN are 3.15 and 5.61 eV, against a measured 3.43 (Liu et al., MRS Proceedings) and 6.02 (Physical Review B 82, 075208, 2010). So these values are this method's, and aren't known to be a real contact's.", "properties": {}}, "notes": ["on this polar face the barrier is rough, as the potential's slope in the semiconductor's middle is followed in a straight line to the face", "every interface is clean and at 0 K; the search lets the outer 3 to 4 Å of each crystal mix, which for a reactive metal can take up most or all of the contact, as that may be only 11 Å thick", "the search is short and can miss the lowest arrangement, and the barriers have no image lowering or band bending", "the k-mesh is shifted to leave out the zone's centre, so states at a band's very edge aren't sampled; a negative barrier means that the Fermi level lies in the band, and its size is rough", "VASP supplied the band edges' small steps from the k-mesh to the true extrema, and the spin–orbit shift", "in choosing the cells, any more or less N than a stoichiometric face has was priced at whichever end of the semiconductor's range of chemical potentials favours it least", "the search could add or remove outer atoms, so the element that meets the contact needn't be the one that usually ends this face"], "caution": "Some of these results are doubtful; see the notes after them.", "electron_barrier_eV": 2.71, "hole_barrier_eV": 2.9, "hse06_band_gap_eV": 5.61, "interface_energy_J_per_m2": 1.68, "interface_energy_with_no_reservoir_J_per_m2": 1.84, "values_are": "means over the cells", "cells_without_a_result": 0, "barrier_standard_error_eV": 0.19, "barrier_standard_error_is": "from the 0.27 eV by which such a contact's cells usually scatter", "chemical_potentials_against_the_elements_eV": {"Al": -1.63, "N": -1.63, "Sc": -0.93, "Pd": -0.93}, "cells": [{"contact_face": "(111)", "contact_strains_percent": [0.0, 0.0], "area_angstrom2": 75.2, "formula": "Al81N81Pd24Sc26", "electron_barrier_eV": 2.71, "hole_barrier_eV": 2.9, "interface_energy_J_per_m2": 1.65, "rough_electron_barrier_at_the_opposite_face_eV": 2.2, "k_mesh": [4, 4, 1], "largest_force_eV_per_angstrom": 0.089, "relaxation_settled": true, "thickest_mixed_layer_angstrom": 1.6, "contact_atoms": 50, "contact_atoms_over_3.6_angstrom_from_the_semiconductors": 32, "structure_from_the_learned_potential": {"lattice_angstrom": [[9.318, 0.0, 0.0], [-4.659, 8.069, 0.0], [3.816, -2.394, 35.287]], "species": ["Pd", "Pd", "Pd", "Pd", "Sc", "Sc", "Sc", "Sc", "Pd", "Pd", "Pd", "Pd", "Sc", "Sc", "Sc", "Sc", "Sc", "N", "N", "N", "N", "N", "N", "N", "N", "N", "Al", "Al", "Al", "Al", "Al", "Al", "Al", "Al", "Al", "N", "N", "N", "N", "N", "N", "N", "N", "N", "Al", "Al", "Al", "Al", "Al", "Al", "Al", "Al", "Al", "N", "N", "N", "N", "N", "N", "N", "N", "N", "Al", "Al", "Al", "Al", "Al", "Al", "Al", "Al", "Al", "N", "N", "N", "N", "N", "N", "N", "N", "N", "Al", "Al", "Al", "Al", "Al", "Al", "Al", "Al", "Al", "N", "N", "N", "N", "N", "N", "N", "N", "N", "Al", "Al", "Al", "Al", "Al", "Al", "Al", "Al", "Al", "N", "N", "N", "N", "N", "N", "N", "N", "N", "Al", "Al", "Al", "Al", "Al", "Al", "Al", "Al", "Al", "N", "N", "N", "N", "N", "N", "N", "N", "N", "Al", "Al", "Al", "Al", "Al", "Al", "Al", "Al", "Al", "N", "N", "N", "N", "N", "N", "N", "N", "N", "Al", "Al", "Al", "Al", "Al", "Al", "Al", "Al", "Al", "N", "N", "N", "N", "N", "N", "N", "N", "N", "Al", "Al", "Al", "Al", "Al", "Al", "Al", "Al", "Sc", "Al", "Pd", "Pd", "Pd", "Pd", "Sc", "Sc", "Sc", "Sc", "Pd", "Pd", "Pd", "Pd", "Sc", "Sc", "Sc", "Sc", "Pd", "Pd", "Pd", "Pd", "Sc", "Sc", "Sc", "Sc", "Pd", "Pd", "Pd", "Pd", "Sc", "Sc", "Sc", "Sc"], "cartesian_positions_angstrom": [[0.056, 5.482, -15.288], [7.066, 1.557, -15.143], [4.701, 5.52, -15.024], [2.362, 1.556, -15.095], [4.719, 0.161, -14.497], [0.044, 0.134, -14.496], [2.428, 4.171, -14.106], [-2.313, 4.199, -14.154], [4.746, 2.82, -13.553], [0.037, 2.902, -13.565], [2.303, 6.951, -13.572], [-2.212, 6.968, -13.559], [0.038, 5.61, -12.45], [7.712, 1.235, -11.992], [1.595, 1.199, -11.947], [4.678, 6.034, -11.914], [4.655, 0.966, -11.584], [0.005, 0.032, -10.486], [3.194, 5.397, -10.378], [6.123, 5.397, -10.37], [0.003, 5.382, -10.356], [6.179, 0.088, -10.328], [3.129, 0.088, -10.321], [7.747, 2.61, -10.292], [1.568, 2.608, -10.281], [4.656, 2.584, -10.195], [-1.596, 4.46, -9.814], [1.598, 4.459, -9.806], [3.071, 7.173, -9.725], [-3.071, 7.168, -9.71], [4.657, 4.4, -9.659], [-0.002, 7.122, -9.633], [-0.005, 1.828, -9.612], [6.234, 1.84, -9.508], [3.082, 1.839, -9.499], [-1.562, 4.479, -7.867], [1.564, 4.479, -7.864], [3.105, 7.184, -7.838], [-3.106, 7.183, -7.829], [-0.001, 7.172, -7.783], [4.658, 4.465, -7.781], [-0.002, 1.788, -7.759], [6.216, 1.794, -7.68], [3.1, 1.793, -7.674], [-0.0, 5.354, -7.216], [-3.101, 5.374, -7.204], [3.101, 5.378, -7.204], [4.657, 8.062, -7.172], [-1.544, 2.714, -7.148], [1.541, 2.714, -7.147], [1.559, 8.056, -7.145], [-1.56, 8.056, -7.14], [4.659, 2.698, -7.105], [-0.001, -0.006, -5.291], [-1.547, 2.7, -5.274], [-3.102, 5.38, -5.308], [3.104, -0.011, -5.271], [1.546, 2.7, -5.273], [-0.0, 5.372, -5.316], [6.214, -0.011, -5.274], [4.659, 2.694, -5.246], [3.102, 5.381, -5.308], [3.108, 7.166, -4.669], [6.216, 1.792, -4.666], [4.658, 4.492, -4.674], [-3.109, 7.166, -4.669], [-0.001, 1.792, -4.668], [-1.552, 4.49, -4.672], [-0.0, 7.161, -4.672], [3.1, 1.792, -4.666], [1.551, 4.49, -4.673], [3.106, 7.173, -2.781], [6.212, 1.793, -2.781], [4.659, 4.483, -2.781], [-3.106, 7.173, -2.781], [0.0, 1.793, -2.781], [-1.553, 4.483, -2.781], [0.0, 7.173, -2.781], [3.106, 1.793, -2.781], [1.553, 4.483, -2.781], [0.0, 0.0, -2.193], [-1.553, 2.69, -2.193], [-3.106, 5.38, -2.193], [3.106, 0.0, -2.193], [1.553, 2.69, -2.193], [0.0, 5.38, -2.193], [6.212, 0.0, -2.193], [4.659, 2.69, -2.193], [3.106, 5.38, -2.193], [0.0, 0.0, -0.294], [-1.553, 2.69, -0.294], [-3.106, 5.38, -0.294], [3.106, 0.0, -0.294], [1.553, 2.69, -0.294], [0.0, 5.38, -0.294], [6.212, 0.0, -0.294], [4.659, 2.69, -0.294], [3.106, 5.38, -0.294], [3.106, 7.173, 0.294], [6.212, 1.793, 0.294], [4.659, 4.483, 0.294], [-3.106, 7.173, 0.294], [0.0, 1.793, 0.294], [-1.553, 4.483, 0.294], [0.0, 7.173, 0.294], [3.106, 1.793, 0.294], [1.553, 4.483, 0.294], [3.106, 7.173, 2.193], [6.212, 1.793, 2.193], [4.659, 4.483, 2.193], [-3.106, 7.173, 2.193], [0.0, 1.793, 2.193], [-1.553, 4.483, 2.193], [0.0, 7.173, 2.193], [3.106, 1.793, 2.193], [1.553, 4.483, 2.193], [0.0, 0.0, 2.781], [-1.553, 2.69, 2.781], [-3.106, 5.38, 2.781], [3.106, 0.0, 2.781], [1.553, 2.69, 2.781], [0.0, 5.38, 2.781], [6.212, 0.0, 2.781], [4.659, 2.69, 2.781], [3.106, 5.38, 2.781], [0.002, -0.004, 4.687], [-1.558, 2.688, 4.695], [-3.109, 5.384, 4.687], [3.103, -0.001, 4.684], [1.554, 2.682, 4.694], [-0.007, 5.386, 4.694], [6.212, 0.006, 4.691], [4.664, 2.687, 4.69], [3.112, 5.384, 4.692], [3.105, 7.183, 5.263], [6.21, 1.792, 5.281], [4.667, 4.478, 5.262], [-3.104, 7.174, 5.275], [-0.007, 1.784, 5.256], [-1.565, 4.482, 5.257], [-0.002, 7.188, 5.261], [3.118, 1.785, 5.261], [1.553, 4.484, 5.229], [1.551, 4.483, 7.134], [-1.568, 4.484, 7.172], [-0.007, 1.781, 7.172], [3.128, 1.783, 7.175], [0.001, 7.199, 7.176], [4.667, 4.475, 7.18], [3.102, 7.185, 7.181], [-3.101, 7.176, 7.194], [6.208, 1.793, 7.219], [1.563, 2.68, 7.649], [-0.005, 5.395, 7.649], [3.107, 5.381, 7.671], [-1.549, 2.693, 7.741], [4.664, 8.058, 7.774], [6.203, 5.392, 7.775], [1.553, 8.068, 7.782], [4.656, 2.693, 7.783], [-1.556, 8.069, 7.795], [1.57, 2.694, 9.546], [0.01, 5.395, 9.547], [3.076, 5.363, 9.583], [-1.526, 2.706, 9.68], [6.19, 5.338, 9.699], [9.273, 0.004, 9.699], [3.155, 0.03, 9.73], [1.558, 8.048, 9.757], [4.641, 2.706, 9.758], [1.525, 4.47, 10.029], [-1.53, 4.54, 10.179], [0.062, 1.786, 10.182], [6.225, 1.803, 10.314], [4.608, 4.52, 10.268], [3.113, 7.112, 10.263], [3.061, 1.815, 10.273], [-0.004, 7.127, 10.272], [-3.108, 7.173, 10.759], [-0.848, 3.095, 12.358], [1.48, 1.843, 12.524], [-0.749, 5.733, 12.503], [3.831, 5.796, 12.531], [6.252, 1.816, 12.835], [3.882, 0.442, 13.242], [8.518, 0.361, 13.297], [6.127, 4.501, 13.297], [1.608, 4.498, 13.378], [-3.097, 7.189, 14.234], [3.867, 3.095, 14.409], [1.525, 7.171, 14.409], [-0.746, 3.136, 14.764], [1.566, 1.748, 15.304], [-0.797, 5.845, 15.255], [6.219, 1.784, 15.486], [3.889, 5.824, 15.285], [3.874, 0.414, 16.104], [1.545, 4.489, 16.219], [8.563, 0.404, 16.176], [6.205, 4.519, 16.162], [-0.761, 3.116, 17.367], [-3.113, 7.174, 17.201], [3.863, 3.117, 17.174], [1.558, 7.156, 17.228], [1.562, 1.776, 18.29], [-0.785, 5.812, 18.039], [6.205, 1.772, 18.393], [3.882, 5.792, 18.05], [6.188, 4.448, 19.061], [8.539, 0.452, 19.109], [1.563, 4.457, 19.083], [3.878, 0.446, 19.058]]}, "structure_relaxed_in_r2scan": {"lattice_angstrom": [[9.318, 0.0, 0.0], [-4.659, 8.069, 0.0], [3.766, -2.37, 35.298]], "species": ["Pd", "Pd", "Pd", "Pd", "Sc", "Sc", "Sc", "Sc", "Pd", "Pd", "Pd", "Pd", "Sc", "Sc", "Sc", "Sc", "Sc", "N", "N", "N", "N", "N", "N", "N", "N", "N", "Al", "Al", "Al", "Al", "Al", "Al", "Al", "Al", "Al", "N", "N", "N", "N", "N", "N", "N", "N", "N", "Al", "Al", "Al", "Al", "Al", "Al", "Al", "Al", "Al", "N", "N", "N", "N", "N", "N", "N", "N", "N", "Al", "Al", "Al", "Al", "Al", "Al", "Al", "Al", "Al", "N", "N", "N", "N", "N", "N", "N", "N", "N", "Al", "Al", "Al", "Al", "Al", "Al", "Al", "Al", "Al", "N", "N", "N", "N", "N", "N", "N", "N", "N", "Al", "Al", "Al", "Al", "Al", "Al", "Al", "Al", "Al", "N", "N", "N", "N", "N", "N", "N", "N", "N", "Al", "Al", "Al", "Al", "Al", "Al", "Al", "Al", "Al", "N", "N", "N", "N", "N", "N", "N", "N", "N", "Al", "Al", "Al", "Al", "Al", "Al", "Al", "Al", "Al", "N", "N", "N", "N", "N", "N", "N", "N", "N", "Al", "Al", "Al", "Al", "Al", "Al", "Al", "Al", "Al", "N", "N", "N", "N", "N", "N", "N", "N", "N", "Al", "Al", "Al", "Al", "Al", "Al", "Al", "Al", "Sc", "Al", "Pd", "Pd", "Pd", "Pd", "Sc", "Sc", "Sc", "Sc", "Pd", "Pd", "Pd", "Pd", "Sc", "Sc", "Sc", "Sc", "Pd", "Pd", "Pd", "Pd", "Sc", "Sc", "Sc", "Sc", "Pd", "Pd", "Pd", "Pd", "Sc", "Sc", "Sc", "Sc"], "cartesian_positions_angstrom": [[0.082, 5.502, -15.282], [7.082, 1.577, -15.167], [4.702, 5.511, -14.958], [2.385, 1.59, -15.051], [4.735, 0.167, -14.488], [0.065, 0.135, -14.475], [2.434, 4.203, -14.108], [-2.306, 4.225, -14.211], [4.77, 2.807, -13.547], [0.032, 2.934, -13.591], [2.297, 6.969, -13.544], [-2.191, 6.981, -13.534], [0.034, 5.611, -12.442], [7.69, 1.328, -12.064], [1.585, 1.277, -11.995], [4.688, 6.073, -11.929], [4.651, 0.954, -11.577], [0.011, 0.027, -10.412], [3.19, 5.404, -10.335], [6.129, 5.405, -10.325], [0.003, 5.384, -10.332], [6.171, 0.092, -10.272], [3.137, 0.093, -10.265], [7.748, 2.615, -10.253], [1.564, 2.614, -10.241], [4.656, 2.597, -10.151], [-1.597, 4.463, -9.814], [1.6, 4.463, -9.807], [3.077, 7.188, -9.723], [-3.075, 7.182, -9.702], [4.657, 4.414, -9.656], [-0.001, 7.124, -9.622], [-0.008, 1.815, -9.61], [6.235, 1.84, -9.504], [3.081, 1.841, -9.495], [-1.561, 4.481, -7.834], [1.563, 4.482, -7.832], [3.104, 7.188, -7.807], [-3.103, 7.185, -7.795], [-0.001, 7.169, -7.752], [4.658, 4.47, -7.754], [-0.002, 1.789, -7.732], [6.218, 1.796, -7.656], [3.1, 1.796, -7.65], [0.0, 5.354, -7.216], [-3.101, 5.378, -7.209], [3.102, 5.383, -7.211], [4.658, 8.062, -7.174], [-1.543, 2.714, -7.154], [1.54, 2.714, -7.153], [1.56, 8.058, -7.15], [-1.559, 8.058, -7.145], [4.66, 2.701, -7.116], [-0.0, -0.004, -5.275], [-1.547, 2.701, -5.26], [-3.102, 5.382, -5.292], [3.105, -0.008, -5.258], [1.546, 2.7, -5.259], [-0.0, 5.373, -5.299], [6.213, -0.008, -5.26], [4.659, 2.695, -5.236], [3.102, 5.383, -5.293], [3.107, 7.168, -4.678], [6.216, 1.794, -4.678], [4.659, 4.493, -4.684], [-3.108, 7.167, -4.679], [-0.0, 1.794, -4.678], [-1.552, 4.49, -4.681], [0.0, 7.162, -4.68], [3.102, 1.794, -4.678], [1.552, 4.49, -4.682], [3.106, 7.173, -2.781], [6.212, 1.793, -2.781], [4.659, 4.483, -2.781], [-3.106, 7.173, -2.781], [0.0, 1.793, -2.781], [-1.553, 4.483, -2.781], [0.0, 7.173, -2.781], [3.106, 1.793, -2.781], [1.553, 4.483, -2.781], [0.0, 0.0, -2.193], [-1.553, 2.69, -2.193], [-3.106, 5.38, -2.193], [3.106, 0.0, -2.193], [1.553, 2.69, -2.193], [0.0, 5.38, -2.193], [6.212, 0.0, -2.193], [4.659, 2.69, -2.193], [3.106, 5.38, -2.193], [0.0, 0.0, -0.294], [-1.553, 2.69, -0.294], [-3.106, 5.38, -0.294], [3.106, 0.0, -0.294], [1.553, 2.69, -0.294], [0.0, 5.38, -0.294], [6.212, 0.0, -0.294], [4.659, 2.69, -0.294], [3.106, 5.38, -0.294], [3.106, 7.173, 0.294], [6.212, 1.793, 0.294], [4.659, 4.483, 0.294], [-3.106, 7.173, 0.294], [0.0, 1.793, 0.294], [-1.553, 4.483, 0.294], [0.0, 7.173, 0.294], [3.106, 1.793, 0.294], [1.553, 4.483, 0.294], [3.106, 7.173, 2.193], [6.212, 1.793, 2.193], [4.659, 4.483, 2.193], [-3.106, 7.173, 2.193], [0.0, 1.793, 2.193], [-1.553, 4.483, 2.193], [0.0, 7.173, 2.193], [3.106, 1.793, 2.193], [1.553, 4.483, 2.193], [0.0, 0.0, 2.781], [-1.553, 2.69, 2.781], [-3.106, 5.38, 2.781], [3.106, 0.0, 2.781], [1.553, 2.69, 2.781], [0.0, 5.38, 2.781], [6.212, 0.0, 2.781], [4.659, 2.69, 2.781], [3.106, 5.38, 2.781], [0.001, -0.006, 4.679], [-1.557, 2.687, 4.683], [-3.11, 5.382, 4.679], [3.105, -0.001, 4.677], [1.555, 2.681, 4.677], [-0.006, 5.385, 4.677], [6.213, 0.004, 4.68], [4.664, 2.688, 4.68], [3.113, 5.383, 4.676], [3.105, 7.177, 5.279], [6.208, 1.79, 5.293], [4.662, 4.478, 5.279], [-3.103, 7.173, 5.286], [-0.003, 1.784, 5.267], [-1.562, 4.483, 5.267], [0.001, 7.184, 5.275], [3.117, 1.788, 5.276], [1.555, 4.483, 5.238], [1.552, 4.481, 7.116], [-1.566, 4.485, 7.164], [-0.002, 1.78, 7.164], [3.125, 1.784, 7.175], [0.003, 7.194, 7.173], [4.662, 4.476, 7.183], [3.103, 7.177, 7.182], [-3.1, 7.175, 7.19], [6.205, 1.789, 7.208], [1.562, 2.689, 7.688], [0.004, 5.387, 7.682], [3.096, 5.373, 7.722], [-1.549, 2.69, 7.751], [4.663, 8.057, 7.793], [6.203, 5.386, 7.793], [1.555, 8.066, 7.813], [4.657, 2.691, 7.818], [-1.552, 8.069, 7.812], [1.566, 2.702, 9.557], [0.016, 5.384, 9.55], [3.059, 5.352, 9.608], [-1.535, 2.697, 9.654], [6.194, 5.33, 9.692], [9.27, 0.004, 9.692], [3.164, 0.031, 9.72], [1.562, 8.046, 9.754], [4.643, 2.704, 9.761], [1.511, 4.461, 10.192], [-1.527, 4.523, 10.187], [0.053, 1.79, 10.2], [6.232, 1.8, 10.343], [4.608, 4.521, 10.313], [3.116, 7.108, 10.308], [3.053, 1.817, 10.304], [0.0, 7.116, 10.294], [-3.105, 7.17, 10.74], [-0.799, 3.11, 12.367], [1.503, 1.874, 12.524], [-0.714, 5.718, 12.495], [3.81, 5.774, 12.547], [6.335, 1.85, 12.861], [3.912, 0.463, 13.241], [8.537, 0.36, 13.297], [6.135, 4.504, 13.301], [1.612, 4.505, 13.396], [-3.086, 7.197, 14.201], [3.873, 3.107, 14.379], [1.535, 7.171, 14.394], [-0.758, 3.14, 14.767], [1.566, 1.757, 15.296], [-0.81, 5.856, 15.244], [6.192, 1.785, 15.514], [3.9, 5.831, 15.284], [3.866, 0.418, 16.074], [1.521, 4.476, 16.26], [8.552, 0.424, 16.164], [6.205, 4.518, 16.182], [-0.789, 3.133, 17.39], [-3.14, 7.203, 17.186], [3.846, 3.141, 17.172], [1.543, 7.172, 17.222], [1.553, 1.82, 18.266], [-0.814, 5.858, 18.021], [6.182, 1.828, 18.428], [3.849, 5.813, 18.056], [6.169, 4.503, 19.081], [8.497, 0.48, 19.122], [1.517, 4.503, 19.102], [3.862, 0.469, 19.032]]}}, {"contact_face": "(111)", "contact_strains_percent": [1.9, 1.9], "area_angstrom2": 58.5, "formula": "Al63N63Pd23Sc22", "electron_barrier_eV": 2.72, "hole_barrier_eV": 2.89, "interface_energy_J_per_m2": 1.7, "rough_electron_barrier_at_the_opposite_face_eV": 2.1, "k_mesh": [4, 4, 1], "largest_force_eV_per_angstrom": 0.105, "relaxation_settled": true, "thickest_mixed_layer_angstrom": 0.0, "contact_atoms": 45, "contact_atoms_over_3.6_angstrom_from_the_semiconductors": 31, "structure_from_the_learned_potential": {"lattice_angstrom": [[-1.553, 8.069, 0.0], [-6.212, -5.38, 0.0], [-2.481, 1.273, 37.137]], "species": ["Pd", "Pd", "Pd", "Sc", "Sc", "Sc", "Pd", "Pd", "Pd", "Sc", "Sc", "Sc", "Sc", "N", "N", "N", "N", "N", "N", "N", "Al", "Al", "Al", "Al", "Al", "Al", "Al", "N", "N", "N", "N", "N", "N", "N", "Al", "Al", "Al", "Al", "Al", "Al", "Al", "N", "N", "N", "N", "N", "N", "N", "Al", "Al", "Al", "Al", "Al", "Al", "Al", "N", "N", "N", "N", "N", "N", "N", "Al", "Al", "Al", "Al", "Al", "Al", "Al", "N", "N", "N", "N", "N", "N", "N", "Al", "Al", "Al", "Al", "Al", "Al", "Al", "N", "N", "N", "N", "N", "N", "N", "Al", "Al", "Al", "Al", "Al", "Al", "Al", "N", "N", "N", "N", "N", "N", "N", "Al", "Al", "Al", "Al", "Al", "Al", "Al", "N", "N", "N", "N", "N", "N", "N", "Al", "Al", "Al", "Al", "Al", "Al", "Al", "N", "N", "N", "N", "N", "N", "N", "Al", "Al", "Al", "Al", "Al", "Al", "Al", "Pd", "Pd", "Pd", "Pd", "Pd", "Sc", "Sc", "Sc", "Pd", "Pd", "Pd", "Sc", "Sc", "Sc", "Pd", "Pd", "Pd", "Sc", "Sc", "Sc", "Pd", "Pd", "Pd", "Sc", "Sc", "Sc", "Pd", "Pd", "Pd", "Sc", "Sc", "Sc"], "cartesian_positions_angstrom": [[-3.21, 5.006, -15.291], [-4.9, 0.476, -15.069], [-0.161, 1.423, -14.248], [-5.307, 3.215, -14.562], [-2.304, -0.364, -14.413], [-6.87, -1.293, -14.097], [-2.996, 2.456, -13.563], [-4.191, -2.101, -13.494], [-7.404, 1.422, -13.443], [-3.266, 5.15, -12.451], [-4.811, 0.682, -12.03], [-1.542, 1.097, -11.761], [-6.219, 3.694, -11.723], [-3.109, 0.089, -10.43], [-0.028, 0.104, -10.355], [-6.112, 0.003, -10.351], [-3.087, 5.356, -10.333], [-4.783, 2.684, -10.351], [-1.564, 2.623, -10.269], [-4.632, -2.79, -10.252], [-1.487, 4.464, -9.783], [-1.564, -0.916, -9.728], [-4.614, -0.97, -9.708], [-3.19, 1.858, -9.637], [-6.29, 1.748, -9.637], [-4.604, 4.477, -9.604], [-6.218, -3.526, -9.52], [-1.533, 4.48, -7.848], [-1.557, -0.89, -7.839], [-4.634, -0.912, -7.817], [-3.134, 1.802, -7.777], [-6.238, 1.79, -7.777], [-4.638, 4.471, -7.752], [-6.213, -3.58, -7.694], [-6.202, -0.019, -7.19], [-3.075, 5.38, -7.187], [-3.105, -0.001, -7.177], [-1.573, 2.71, -7.159], [-0.018, -0.008, -7.144], [-4.68, 2.682, -7.14], [-4.638, -2.686, -7.139], [-4.651, -2.688, -5.269], [-6.208, -0.007, -5.301], [-3.103, -0.002, -5.294], [-4.667, 2.685, -5.271], [-0.007, -0.007, -5.274], [-1.563, 2.696, -5.281], [-3.095, 5.382, -5.3], [-6.214, -3.584, -4.673], [-1.549, 4.485, -4.669], [-4.657, -0.895, -4.669], [-6.217, 1.785, -4.667], [-1.556, -0.9, -4.666], [-3.108, 1.791, -4.668], [-4.651, 4.483, -4.669], [-6.212, -3.586, -2.781], [-1.553, 4.483, -2.781], [-4.659, -0.897, -2.781], [-6.212, 1.793, -2.781], [-1.553, -0.897, -2.781], [-3.106, 1.793, -2.781], [-4.659, 4.483, -2.781], [-4.659, -2.69, -2.193], [-6.212, 0.0, -2.193], [-3.106, 0.0, -2.193], [-4.659, 2.69, -2.193], [0.0, 0.0, -2.193], [-1.553, 2.69, -2.193], [-3.106, 5.38, -2.193], [-4.659, -2.69, -0.294], [-6.212, 0.0, -0.294], [-3.106, 0.0, -0.294], [-4.659, 2.69, -0.294], [0.0, 0.0, -0.294], [-1.553, 2.69, -0.294], [-3.106, 5.38, -0.294], [-6.212, -3.586, 0.294], [-1.553, 4.483, 0.294], [-4.659, -0.897, 0.294], [-6.212, 1.793, 0.294], [-1.553, -0.897, 0.294], [-3.106, 1.793, 0.294], [-4.659, 4.483, 0.294], [-6.212, -3.586, 2.193], [-1.553, 4.483, 2.193], [-4.659, -0.897, 2.193], [-6.212, 1.793, 2.193], [-1.553, -0.897, 2.193], [-3.106, 1.793, 2.193], [-4.659, 4.483, 2.193], [-4.659, -2.69, 2.781], [-6.212, 0.0, 2.781], [-3.106, 0.0, 2.781], [-4.659, 2.69, 2.781], [0.0, 0.0, 2.781], [-1.553, 2.69, 2.781], [-3.106, 5.38, 2.781], [-4.665, -2.692, 4.686], [-6.216, 0.0, 4.694], [-3.104, -0.004, 4.693], [-4.656, 2.694, 4.693], [0.001, 0.006, 4.686], [-1.548, 2.686, 4.686], [-3.106, 5.38, 4.69], [-6.212, -3.586, 5.278], [-1.558, 4.474, 5.261], [-4.661, -0.902, 5.255], [-6.216, 1.799, 5.255], [-1.542, -0.896, 5.261], [-3.099, 1.795, 5.255], [-4.665, 4.493, 5.262], [-6.217, 1.803, 7.166], [-3.096, 1.795, 7.166], [-4.663, -0.904, 7.166], [-4.671, 4.506, 7.181], [-1.566, 4.462, 7.181], [-1.527, -0.896, 7.181], [-6.211, -3.585, 7.213], [-4.654, 2.701, 7.693], [-3.1, -0.008, 7.692], [-6.222, 0.001, 7.691], [-3.106, 5.381, 7.731], [-6.198, -5.372, 7.781], [-4.67, -2.679, 7.781], [-1.555, 2.676, 7.781], [-4.638, 2.72, 9.591], [-6.248, 0.003, 9.588], [-3.09, -0.031, 9.59], [-3.106, 5.379, 9.665], [-1.57, 2.649, 9.765], [-7.721, 2.696, 9.766], [-4.686, -2.654, 9.766], [-6.126, 1.777, 10.235], [-3.164, 1.726, 10.237], [-4.689, -0.812, 10.234], [-4.676, 4.479, 10.259], [-1.55, -0.88, 10.257], [-1.54, 4.473, 10.254], [-6.213, -3.586, 10.422], [-3.104, 5.38, 12.138], [-4.662, 0.887, 12.184], [-2.008, 0.157, 12.675], [-6.624, -1.037, 12.672], [-5.33, 3.55, 12.674], [-2.658, 2.78, 13.338], [-7.291, 1.676, 13.333], [-4.018, -1.782, 13.321], [-6.207, -3.588, 14.246], [-3.104, 5.377, 14.78], [-4.658, 0.903, 14.825], [-2.045, 0.012, 15.356], [-5.204, 3.603, 15.348], [-6.729, -0.936, 15.348], [-7.259, 1.773, 16.281], [-2.607, 2.701, 16.323], [-4.138, -1.791, 16.234], [-4.676, 0.904, 17.354], [-6.212, -3.597, 17.116], [-3.092, 5.373, 17.385], [-2.01, 0.052, 18.186], [-5.241, 3.588, 18.158], [-6.726, -0.961, 18.171], [-7.257, 1.829, 19.201], [-2.565, 2.651, 19.137], [-4.157, -1.806, 19.098], [-4.722, 0.786, 20.07], [-6.163, -3.565, 19.884], [-3.137, 5.503, 20.2], [-2.136, 0.025, 21.04], [-5.049, 3.584, 20.955], [-6.866, -0.908, 20.994]]}, "structure_relaxed_in_r2scan": {"lattice_angstrom": [[-1.553, 8.069, 0.0], [-6.212, -5.38, 0.0], [-2.404, 1.272, 37.172]], "species": ["Pd", "Pd", "Pd", "Sc", "Sc", "Sc", "Pd", "Pd", "Pd", "Sc", "Sc", "Sc", "Sc", "N", "N", "N", "N", "N", "N", "N", "Al", "Al", "Al", "Al", "Al", "Al", "Al", "N", "N", "N", "N", "N", "N", "N", "Al", "Al", "Al", "Al", "Al", "Al", "Al", "N", "N", "N", "N", "N", "N", "N", "Al", "Al", "Al", "Al", "Al", "Al", "Al", "N", "N", "N", "N", "N", "N", "N", "Al", "Al", "Al", "Al", "Al", "Al", "Al", "N", "N", "N", "N", "N", "N", "N", "Al", "Al", "Al", "Al", "Al", "Al", "Al", "N", "N", "N", "N", "N", "N", "N", "Al", "Al", "Al", "Al", "Al", "Al", "Al", "N", "N", "N", "N", "N", "N", "N", "Al", "Al", "Al", "Al", "Al", "Al", "Al", "N", "N", "N", "N", "N", "N", "N", "Al", "Al", "Al", "Al", "Al", "Al", "Al", "N", "N", "N", "N", "N", "N", "N", "Al", "Al", "Al", "Al", "Al", "Al", "Al", "Pd", "Pd", "Pd", "Pd", "Pd", "Sc", "Sc", "Sc", "Pd", "Pd", "Pd", "Sc", "Sc", "Sc", "Pd", "Pd", "Pd", "Sc", "Sc", "Sc", "Pd", "Pd", "Pd", "Sc", "Sc", "Sc", "Pd", "Pd", "Pd", "Sc", "Sc", "Sc"], "cartesian_positions_angstrom": [[-3.223, 5.003, -15.28], [-4.902, 0.462, -15.112], [-0.153, 1.41, -14.178], [-5.332, 3.209, -14.551], [-2.298, -0.35, -14.429], [-6.884, -1.318, -14.187], [-3.019, 2.448, -13.566], [-4.17, -2.09, -13.503], [-7.39, 1.39, -13.466], [-3.237, 5.138, -12.451], [-4.874, 0.624, -12.127], [-1.57, 1.128, -11.767], [-6.202, 3.709, -11.726], [-3.105, 0.085, -10.376], [-0.02, 0.108, -10.316], [-6.115, 0.005, -10.312], [-3.086, 5.359, -10.309], [-4.778, 2.703, -10.272], [-1.567, 2.624, -10.219], [-4.636, -2.779, -10.193], [-1.486, 4.465, -9.781], [-1.56, -0.909, -9.731], [-4.611, -0.954, -9.705], [-3.201, 1.851, -9.63], [-6.278, 1.754, -9.634], [-4.606, 4.485, -9.59], [-6.217, -3.53, -9.513], [-1.535, 4.483, -7.814], [-1.557, -0.89, -7.811], [-4.635, -0.906, -7.784], [-3.136, 1.801, -7.746], [-6.24, 1.791, -7.747], [-4.635, 4.477, -7.717], [-6.215, -3.581, -7.667], [-6.202, -0.017, -7.194], [-3.074, 5.384, -7.188], [-3.104, 0.001, -7.181], [-1.575, 2.71, -7.167], [-0.019, -0.008, -7.15], [-4.682, 2.684, -7.146], [-4.639, -2.683, -7.149], [-4.651, -2.686, -5.257], [-6.209, -0.005, -5.284], [-3.102, -0.003, -5.278], [-4.667, 2.687, -5.256], [-0.008, -0.006, -5.26], [-1.564, 2.698, -5.267], [-3.094, 5.384, -5.282], [-6.214, -3.583, -4.686], [-1.549, 4.486, -4.678], [-4.657, -0.894, -4.679], [-6.217, 1.787, -4.678], [-1.556, -0.899, -4.674], [-3.109, 1.792, -4.68], [-4.651, 4.485, -4.681], [-6.212, -3.586, -2.781], [-1.553, 4.483, -2.781], [-4.659, -0.897, -2.781], [-6.212, 1.793, -2.781], [-1.553, -0.897, -2.781], [-3.106, 1.793, -2.781], [-4.659, 4.483, -2.781], [-4.659, -2.69, -2.193], [-6.212, 0.0, -2.193], [-3.106, 0.0, -2.193], [-4.659, 2.69, -2.193], [0.0, 0.0, -2.193], [-1.553, 2.69, -2.193], [-3.106, 5.38, -2.193], [-4.659, -2.69, -0.294], [-6.212, 0.0, -0.294], [-3.106, 0.0, -0.294], [-4.659, 2.69, -0.294], [0.0, 0.0, -0.294], [-1.553, 2.69, -0.294], [-3.106, 5.38, -0.294], [-6.212, -3.586, 0.294], [-1.553, 4.483, 0.294], [-4.659, -0.897, 0.294], [-6.212, 1.793, 0.294], [-1.553, -0.897, 0.294], [-3.106, 1.793, 0.294], [-4.659, 4.483, 0.294], [-6.212, -3.586, 2.193], [-1.553, 4.483, 2.193], [-4.659, -0.897, 2.193], [-6.212, 1.793, 2.193], [-1.553, -0.897, 2.193], [-3.106, 1.793, 2.193], [-4.659, 4.483, 2.193], [-4.659, -2.69, 2.781], [-6.212, 0.0, 2.781], [-3.106, 0.0, 2.781], [-4.659, 2.69, 2.781], [0.0, 0.0, 2.781], [-1.553, 2.69, 2.781], [-3.106, 5.38, 2.781], [-4.667, -2.692, 4.676], [-6.216, 0.001, 4.679], [-3.105, -0.003, 4.679], [-4.658, 2.693, 4.679], [0.001, 0.007, 4.676], [-1.548, 2.685, 4.676], [-3.107, 5.38, 4.678], [-6.213, -3.587, 5.299], [-1.558, 4.474, 5.272], [-4.662, -0.902, 5.269], [-6.216, 1.798, 5.27], [-1.544, -0.895, 5.272], [-3.101, 1.794, 5.269], [-4.666, 4.491, 5.272], [-6.218, 1.801, 7.164], [-3.1, 1.795, 7.162], [-4.664, -0.904, 7.162], [-4.673, 4.503, 7.169], [-1.565, 4.463, 7.167], [-1.531, -0.895, 7.168], [-6.214, -3.585, 7.222], [-4.656, 2.7, 7.728], [-3.101, -0.008, 7.726], [-6.224, -0.001, 7.727], [-3.107, 5.38, 7.748], [-6.202, -5.383, 7.808], [-4.662, -2.676, 7.807], [-1.565, 2.683, 7.807], [-4.641, 2.722, 9.6], [-6.253, 0.001, 9.598], [-3.09, -0.032, 9.597], [-3.109, 5.38, 9.64], [-1.573, 2.657, 9.754], [-7.731, 2.692, 9.758], [-4.683, -2.657, 9.756], [-6.125, 1.773, 10.28], [-3.169, 1.724, 10.289], [-4.688, -0.807, 10.281], [-4.66, 4.479, 10.297], [-1.563, -0.896, 10.298], [-1.553, 4.486, 10.301], [-6.217, -3.584, 10.361], [-3.117, 5.376, 12.21], [-4.682, 0.891, 12.228], [-2.013, 0.141, 12.705], [-6.664, -1.055, 12.714], [-5.35, 3.58, 12.704], [-2.698, 2.769, 13.371], [-7.287, 1.661, 13.355], [-4.033, -1.757, 13.357], [-6.218, -3.594, 14.293], [-3.077, 5.353, 14.836], [-4.634, 0.893, 14.848], [-2.02, 0.001, 15.386], [-5.21, 3.598, 15.38], [-6.714, -0.944, 15.392], [-7.233, 1.769, 16.285], [-2.593, 2.691, 16.335], [-4.107, -1.8, 16.261], [-4.636, 0.888, 17.373], [-6.195, -3.598, 17.151], [-3.073, 5.364, 17.409], [-1.987, 0.031, 18.204], [-5.201, 3.568, 18.185], [-6.695, -0.961, 18.204], [-7.224, 1.81, 19.192], [-2.523, 2.651, 19.157], [-4.122, -1.814, 19.14], [-4.712, 0.81, 20.078], [-6.123, -3.595, 19.915], [-3.096, 5.494, 20.192], [-2.081, 0.031, 21.049], [-5.014, 3.569, 20.974], [-6.8, -0.918, 21.02]]}}], "notes_on_the_results": {"notes": ["in 1 of its 2 cells the two crystals have mixed, so the interface isn't abrupt: the barrier there is that of the mixed layer found, and not of the contact's own crystal and face, and the interface energy includes the heat of that reaction, as far as this thin cell and short search let it go", "the search could add or remove atoms at the chemical potentials given, as if from a reservoir, and the interface energy includes what that gained; had the two crystals been their only source, with pure elements left over, the same cells would give 1.84 J/m², or less if those elements reacted in turn"]}, "run_times": ["structure search with the learned potential PET-MAD, 2 runs (171 to 212 atoms): 601 to 688 s each on 16 vCPUs (Intel Xeon).", "r²SCAN relaxation in our DFT code, 2 runs (171 to 212 atoms): 199 to 319 s each on 16 vCPUs (AMD EPYC, Intel Xeon).", "r²SCAN single point in our DFT code (212 atoms): 1,699 s on 16 vCPUs (Intel Xeon).", "r²SCAN single point in our DFT code (171 atoms): 191 s on 16 vCPUs (Intel Xeon)."]}